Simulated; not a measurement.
{"formula": "Tl3ScSe3", "space_group": "P2_1/m", "property": "orbital make-up of the electronic states", "method": {"name": "r²SCAN+rVV10, with Löwdin's projections of the states", "program": "our DFT code", "known_error": "In our tests on 61 crystals, our DFT code and VASP agreed within 0.05 eV on a centre and 1 point on a share nine times in ten, but another choice of orbitals often changes a share by 10 to 60% of itself, and typically moves a centre by 0.1 eV, or by 0.3 for an early metal's d and 0.7 for a metal's p."}, "notes": ["Our DFT code projects the states on free atoms' orbitals, made orthogonal by Löwdin's method, and our own script averages over energy, so counts and shares are approximate.", "A shell's centre is the mean energy of the middle 80% of its filled states, over all its element's atoms, and its marks are the means around their 10% and 90% points. Its count includes its share of the bonds, so a formally empty shell has one too.", "Energies are from the valence-band top, and states are counted down to −17 eV. A shell may have gaps between its marks, so its centre is a mean and needn't be a level. Weight in a distant band can pull a mark far out, and the centre too.", "The shares of the highest filled and the lowest empty state are means over any states that are degenerate with them. Those within 0.3 eV can differ, since a flatter band nearby can outweigh that state.", "The rest of the states lies in shells that aren't named, such as most elements' outer s, or in no orbital, as between the atoms. Most metals' empty p shells aren't projected on, so their neighbours' counts and shares take in part of that weight.", "The d shell of Sc is wide enough to take in part of the neighbours' states, so its weight in the filled states can be too high.", "These states are calculated without spin–orbit coupling, which would split Se 4p and Tl 6p.", "The remaining notes are on the crystal's structure and ground state.", "Without spin–orbit coupling, a narrow gap in r²SCAN+rVV10 of a compound of Sb, Te, Hg or Tl can be too wide as well as too narrow.", "With spin–orbit coupling a gap in r²SCAN+rVV10 is usually too narrow, so it needn't be nearer the real one than the gap without."], "values": {"filled_shells": {"Tl 6s": {"electrons_per_atom": 1.8, "centre_eV": -4.97, "lower_mark_eV": -6.7, "upper_mark_eV": -1.4}, "Tl 6p": {"electrons_per_atom": 1.1, "centre_eV": null, "lower_mark_eV": null, "upper_mark_eV": -1.3}, "Sc 3d": {"electrons_per_atom": 1.6, "centre_eV": null, "lower_mark_eV": null, "upper_mark_eV": -1.3}, "Se 4p": {"electrons_per_atom": 4.6, "centre_eV": -2.36, "lower_mark_eV": -5.0, "upper_mark_eV": -1.0}}, "shares_within_0.3_eV_of_the_valence_band_top_percent": {"Se 4p": 76, "Tl 6s": 15, "Tl 6p": 5, "Sc 3d": 2, "the rest": 2}, "shares_within_0.3_eV_of_the_conduction_band_bottom_percent": {"Tl 6p": 78, "Tl 6s": 6, "Se 4p": 5, "Sc 3d": 2, "the rest": 10}, "shares_of_the_highest_filled_state_percent": {"Se 4p": 77, "Tl 6s": 17, "Tl 6p": 4, "Sc 3d": 1, "the rest": 2}, "shares_of_the_lowest_empty_state_percent": {"Tl 6p": 82, "Tl 6s": 5, "Se 4p": 2, "Sc 3d": 1, "the rest": 10}}, "structure": {"cell": {"a": 8.65, "b": 4.009, "c": 11.694, "beta": 93.85}, "sites": [["Tl", "2e", 0.109, 0.25, 0.3487], ["Tl", "2e", 0.1594, 0.25, 0.8617], ["Tl", "2e", 0.6674, 0.25, 0.8821], ["Sc", "2e", 0.6113, 0.25, 0.3842], ["Se", "2e", 0.1733, 0.25, 0.6049], ["Se", "2e", 0.5875, 0.25, 0.1519], ["Se", "2e", 0.6032, 0.25, 0.6148]], "relaxed_in": "r²SCAN+rVV10", "starting_structure": "a calculated one from the Alexandria database"}, "ground_state": {"method": "r²SCAN+rVV10", "program": "our DFT code", "energy_above_hull_meV_per_atom": 5, "magnetic_order": "none"}, "notes_on_the_results": {"notes": ["Part of Tl 6p lies far down, among the s bands, which pull its lower mark down to −12.7 eV, and can pull its centre too, which comes out at −4.16 eV, so neither is given as a value.", "Part of Sc 3d lies far down, among the s bands, which pull its lower mark down to −8.7 eV, and can pull its centre too, which comes out at −2.54 eV, so neither is given as a value."]}, "run_times": {"this_property": ["Our DFT code, r²SCAN+rVV10 single point with density of states (14 atoms, 84 k-points, 490-point k-mesh for the density of states): 23 s on 16 vCPUs (AMD EPYC)."]}}